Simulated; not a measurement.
{"formula": "K3AgMn2Cl8", "space_group": "P-3m1", "property": "magnetic ordering temperature, exchange couplings and magnons", "method": {"name": "r²SCAN+U+rVV10 (U = 1.7 eV on Mn) fit to collinear orders' energies, with a classical Monte Carlo", "program": "The DFT code and UppASD 6.0.2", "known_error": "On oxides and fluorides with a U it was mostly too low, and came within a quarter of the measured ordering temperature for 7 of 9 in our first test but only 1 of 11 in a second, where it gave 0.1 to 2 times the measured one, and it was far too high for a ferromagnetic iodide."}, "notes": ["The couplings are from the energies of collinear orders, with the relaxed crystal held. 12 runs were made, in cells of up to 28 atoms. The k-meshes have 16 to 36 points.", "The Curie–Weiss temperature is much rougher than an ordering temperature, and can have the wrong sign where couplings compete.", "A coupling's neighbours are the number of such pairs that an atom of its first site has, on average.", "With the same couplings, quantum spins S would have mean-field and Curie–Weiss temperatures (S + 1)/S times as large as these classical ones.", "With a U the couplings and magnons may still be too strong. Classical spins order too low, which can hide that in the temperature.", "The remaining notes are on the crystal's structure and ground state.", "In our tests on five chlorides and bromides, the gap in r²SCAN with a U was up to 1.5 eV too narrow.", "r²SCAN+U+rVV10 can choose the wrong magnetic order, or give one to a crystal that really has none."], "caution": "Some of these results are doubtful; see the notes after them.", "values": {"neel_temperature_K": 1.2, "mean_field_temperature_K": 4.3, "curie_weiss_temperature_K": -13, "model_keeps_the_order": true, "magnon_bandwidth_meV": 0.76, "fastest_magnon_speed_km_per_s": 0.24, "mean_spins_with_what_they_induce_μB": {"Mn": 5.0}, "chief_couplings": [{"pair": "Mn–Mn", "distance_Å": 5.27, "neighbours": 3, "spins": "67% opposed", "J_meV": -0.11}, {"pair": "Mn–Mn", "distance_Å": 7.01, "neighbours": 3, "spins": "67% opposed", "J_meV": -0.42}, {"pair": "Mn–Mn", "distance_Å": 7.17, "neighbours": 6, "spins": "67% opposed", "J_meV": -0.29}]}, "structure": {"cell": {"a": 7.166, "c": 8.927}, "sites": [["K", "1a", 0, 0, 0], ["K", "2d", "1/3", "2/3", 0.4039], ["Ag", "1b", 0, 0, 0.5], ["Mn", "2d", "1/3", "2/3", 0.8169], ["Cl", "2d", "1/3", "2/3", 0.0736], ["Cl", "6i", 0.1648, 0.8352, 0.693]], "relaxed_in": "r²SCAN+U+rVV10 (U = 1.7 eV on Mn)", "starting_structure": "a calculated one from the Alexandria database"}, "ground_state": {"method": "r²SCAN+U+rVV10", "program": "dft", "energy_above_hull_meV_per_atom": 95, "magnetic_order": "antiferromagnetic"}, "notes_on_the_results": {"notes": ["They are fitted to E = −Σ J e·e over pairs of unit vectors, so a positive J favours parallel spins. There are 5 couplings, out to 8.9 Å, which take in those of longer bonds. Of the couplings, 2 are too small to tell from none, and taken as none. The fit misses the energies by 0.06 meV per spin, where those energies span 2.3 meV per spin. So large a misfit could hide weak couplings that matter, so the results are rough.", "All of one atom's couplings add up to: Mn +1.12 meV. In such a sum each counts as positive where it favours this order. In the model, parallel spins lie 2.2 meV per spin above this order, with the structure held.", "Cooled in UppASD, the model ends in a spiral or canted state, under 0.01 meV per spin below this order. That gain is only 0.2% of the cooled state's energy. In that state the Mn–Mn pairs at 7.17 Å that are parallel in this order have a mean cosine of +0.84, and the Mn–Mn pairs at 7.17 Å that are opposed in this order have a mean cosine of −0.96. That is so near to this order that it counts as the same.", "In one direction its order has next to no stiffness, since its layers or chains are hardly coupled or since couplings cancel, and a lone layer or chain of such spins never quite orders. So the Monte Carlo's figure is only an estimate: the temperature at which the order spreads across the finite sample that was simulated, or across one of its layers. Whether and where the real crystal orders would depend on its anisotropy and on quantum fluctuations, which are left out. Couplings that oppose this order cancel 50% of those that favour it. The Monte Carlo's figure is sensitive to errors in that share.", "The magnons are from linear spin-wave theory without anisotropy. The long waves' speed in the slowest direction couldn't be settled."]}, "run_times": {"this_property": ["r²SCAN+U+rVV10 single point, 10 runs (28 atoms, spin-polarised): from 20 s to 47 s (both of those: 18 k-points) on 16 vCPUs (Intel Xeon), summing to 4.2 min.", "r²SCAN+U+rVV10 single point, 2 runs (14 atoms, 36 k-points, spin-polarised): 19 to 25 s each on 4 vCPUs (Intel Xeon).", "UppASD, classical Heisenberg Monte Carlo temperature scan with the model's ground state and spin waves (4 spins and 24 couplings per cell, supercells of some thousands of spins): 43 s on 16 vCPUs (AMD EPYC).", "Together these used 82 vCPU-minutes."]}}